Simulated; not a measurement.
{"formula": "BaRhPdAs2", "space_group": "I-4m2", "property": "electric field gradients and quadrupole couplings", "method": {"name": "r²SCAN", "program": "dft", "known_error": "In our tests on 74 crystals, 83 quadrupole couplings of various elements lay typically 10% from the measured ones, and within 25% four times in five, though small ones can be far off."}, "notes": ["The gradients are for atoms at rest. Vzz is the tensor's principal value of largest size. A coupling is the size of eQVzz/h, for the isotope's tabulated quadrupole moment Q (Stone, IAEA, INDC(NDS)-0833, 2021)."], "caution": "Some of these results are doubtful; see the notes after them.", "values": {"sites": {"Ba": {"Vzz_1e21_V_per_m2": -5.3, "asymmetry": 0.0, "isotope": "137Ba", "quadrupole_coupling_size_MHz": 30.3, "highest_NQR_line_MHz": 15.1}, "Rh": {"Vzz_1e21_V_per_m2": 2.05, "asymmetry": 0.0}, "Pd": {"Vzz_1e21_V_per_m2": null}, "As": {"Vzz_1e21_V_per_m2": -1.8, "asymmetry": 0.75, "Vzz_axis": "at right angles to c", "isotope": "75As", "quadrupole_coupling_size_MHz": 13.5, "highest_NQR_line_MHz": 7.36}}}, "structure": {"cell": {"a": 4.267, "c": 12.208}, "sites": [["Ba", "2a", 0, 0, 0], ["Rh", "2c", 0, 0.5, 0.25], ["Pd", "2d", 0, 0.5, 0.75], ["As", "4e", 0, 0, 0.3528]], "relaxed_in": "r²SCAN", "starting_structure": "a calculated one from the Alexandria database"}, "ground_state": {"method": "r²SCAN", "program": "dft", "energy_above_hull_meV_per_atom": 61, "magnetic_order": "none"}, "notes_on_the_results": {"notes": ["In 10²¹ V/m², Vzz comes out as +4.74 (asymmetry 0.00) at Pd. That isn't given as a value, since it's what is left of large parts that cancel, on which our codes have disagreed.", "By Löwdin's projections, As's p orbital along the axis of Vzz holds 1.20 electrons, and the two across it 1.20 each on average. These counts move charge from anions to cations, so they compare only between sites with like neighbours, and to about 0.03 electron. In our tests an imbalance of under 0.2 electron followed the gradient poorly.", "At Ba and Rh, a coarser mesh of k-points may change the gradient by up to a quarter, or by 0.04 × 10²¹ V/m² where it is small."]}, "run_times": {"this_property": ["r²SCAN single point with electric field gradients (5 atoms, 4,000 k-points): 18 s on 16 vCPUs (AMD EPYC).", "r²SCAN single point with electric field gradients (5 atoms, 1,728 k-points): 35 s on 4 vCPUs (AMD EPYC).", "r²SCAN single point (5 atoms, 800 k-points): 28 s on 4 vCPUs (AMD EPYC).", "Together these used 9.0 vCPU-minutes."]}}